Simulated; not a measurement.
{"formula": "V4GaAl", "space_group": "P4/mmm", "property": "magnetocrystalline anisotropy and orbital moments", "method": {"name": "r²SCAN with spin–orbit coupling, in the projected form, by second variation, summed by tetrahedra", "program": "dft", "known_error": "On 20 ferromagnetic metals in our tests, given their measured structures and orders, it had the measured easy direction for 16 and the anisotropy constant within a factor of two for 10, but another order can reverse its sign. r²SCAN has no unique form for spins that can tilt. On 60 random magnets with small cells, in the DFT code but with smearing, older PAW data and coarser k-meshes, the spin–orbit part in its multicollinear form, which we trust less, differed from the projected form's by a median of 21%, and had the other sign for 6. In the projected form, second variation came within 10% of self-consistent runs for 56 of the 58 of those that had both."}, "notes": ["In the calculated order, spins are opposed in all of the V1–V2 pairs at 2.54 Å and in all of the V2–V2 pairs at 2.99 Å. An element's sites are numbered as they come in the structure. The real crystal's pattern can be another.", "The anisotropy is for 0 K, and includes the dipolar energy. We haven't tested the orbital moments against measurements."], "caution": "The crystal's structure or ground state is in some doubt; see the notes after the results.", "values": {"anisotropy_constant_MJ_per_m3": 0.093, "anisotropy_energy_meV_per_magnetic_atom": 0.012, "easy_axis": "c", "direction_is_clear_of_the_k_point_error": false, "orbital_moments_μB": {"spins along c": {"V1": -0.015, "V2": -0.015}, "spins along a": {"V1": -0.016, "V2": -0.015}}}, "structure": {"cell": {"a": 3.138, "c": 8.552}, "sites": [["V", "2g", 0, 0, 0.319], ["V", "2h", 0.5, 0.5, 0.175], ["Ga", "1a", 0, 0, 0], ["Al", "1d", 0.5, 0.5, 0.5]], "relaxed_in": "r²SCAN", "starting_structure": "a calculated one from the Open Quantum Materials Database"}, "ground_state": {"method": "r²SCAN", "program": "dft", "energy_above_hull_meV_per_atom": null, "magnetic_order": "antiferromagnetic"}, "notes_on_the_results": {"notes": ["Spin–orbit coupling is added to the collinear state by second variation. In r²SCAN the spin moments within atomic spheres are V1 ±1.01, V2 ±0.86 μB.", "The easy axis comes out as c. Spins at right angles to it, along a, cost 0.0123 meV per magnetic atom more, so K = 0.093 MJ/m³, to within about 0.053 from the k-points and how they are summed. K is too near its error, so which direction is easier isn't settled.", "In meV per magnetic atom, the energy along a less that along c is made of +0.0205 from spin–orbit coupling in second variation with smearing, −0.0038 from removing the smearing and −0.0045 from the dipolar fields between the atoms (without a sample's shape). Half the change in each element's spin–orbit energy is V +0.0176, Ga +0.0023, Al +0.0005. That splits what two elements cause together equally between them, and would add up to the first part if second order were exact.", "Orbital moments are means over a site's atoms, projected on orthogonalised (Löwdin) atomic orbitals, in second variation, and positive where parallel to the atom's spin.", "The dipolar part is summed over the spin density of the run without spin–orbit coupling. It leaves out each atom's field on itself, taking an atom to be all the points that lie nearest to it. With touching spheres as the atoms, it would be −0.0040 meV per magnetic atom, in place of −0.0045.", "In its projected form, r²SCAN sees the spin density only along the direction that is being tested, so a tilt of the spins away from that direction has no exchange field.", "The finest k-mesh has 3,456 points. The directions' energies are summed on it by tetrahedra, which have no smearing but converge more slowly with the k-mesh. The density, the spin and orbital moments and the elements' shares have a Gaussian smearing of 0.1 eV. The PAW data and the cutoff, of 429 eV, are the defaults of the DFT code.", "The remaining notes are on the crystal's structure and ground state.", "DFT often gives a metal weak moments that the real one lacks, so this one's may not be real.", "The energy above the hull isn't given."]}, "run_times": {"this_property": ["r²SCAN single point (6 atoms, 432 k-points, spin-polarised): 8 s on 4 vCPUs (AMD EPYC).", "NumPy and SciPy, dipolar sum over the spin density: 1 s on 4 vCPUs (AMD EPYC).", "r²SCAN single point with force-theorem magnetic anisotropy, continued from the converged state (6 atoms, 432 k-points, 3,456-point k-mesh for the non-self-consistent bands, spin-polarised): 64 s on 4 vCPUs (AMD EPYC).", "Together these used 4.9 vCPU-minutes."]}}